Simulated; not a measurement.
{"reaction": "TaH2 → TaH + H", "what": "Loss of H from tantalum dihydride as a radical, in the gas", "about": "Each species is calculated as one uncharged molecule in vacuum, in its lowest form found, whatever its form in a real solid, liquid or vapour. Molecules are chosen to fill series, and some have never been made.", "series": ["Loss of H from MH2 as a radical, in the gas", "Loss of X from TaX2 as a radical, in the gas", "Loss of H from TaHₙ as a radical, in the gas"], "method": {"program": "The DFT code, in Gaussian basis sets, with all electrons and scalar relativity (X2C).", "structures": "Shapes, conformers and spins were searched with the learned potential OrbMol-v2. The lowest few of each spin were then relaxed in PBE0-D3(BJ), which also gave the harmonic vibrations. That used x2c-TZVPPall on C and H, and the energies' basis on other atoms.", "energies": "Single points on those structures, each with a search for lower electronic states, in x2c-TZVPPall (quadruple zeta from K on) with added diffuse functions, and with no counterpoise correction. Open shells are unrestricted, and so is a singlet where that lowers it. Each species has the spin that is lowest in ωB97M-V, which is the main method. ωB97M(2) is a double hybrid. Its second-order term can fail badly for a partly filled d shell, above all in the first row.", "CCSD(T)": "On restricted Hartree–Fock orbitals, in x2c-TZVPPall, plus MP2's change on going to x2c-QZVPPall with added diffuse functions. Hf to Hg instead have cc-pwCVTZ-PP and cc-pwCVQZ-PP, with core potentials. The valence is correlated, with any shells just under it, and the rest is frozen. It isn't extrapolated to a complete basis. Where CCSD(T)'s reference wasn't Hartree–Fock's lowest determinant, both runs of MP2 kept that reference, by maximum overlap. ", "thermal_terms": "An ideal gas at 1 bar, of rigid rotors with PBE0-D3(BJ)'s unscaled harmonic vibrations. The entropy of modes under about 100 cm⁻¹ is damped by Grimme's formula. Only one conformer counts, so entropies and free energies of floppy molecules are rough. All the methods share these terms, and the spin–orbit shift.", "charges_and_bond_orders": "Intrinsic charges and spin populations come from the DFT code's own form of intrinsic atomic orbitals, and bond orders are Wiberg–Mayer indices in similar orbitals.", "spin_orbit_coupling": "Its shift is that of self-consistent two-component PBE0, in a triple-zeta basis with spin–orbit core potentials on heavy atoms. A light degenerate radical has its first-order lowering instead, and a free F, Cl or Br atom has its hydride's shift plus that lowering (an atom's from the DFT code's built-in PBE atom)."}, "check_against_measurements": "This reaction counts as unchecked, as the check had too few cases like it. On 30 measured transition metals' bond enthalpies (nearly all to F, Cl or methyl, and none of them to Zr or Hf), ωB97M-V is off by a mean of 18 kJ/mol (4.8%), and passes the marks that were set beforehand.", "check_of_the_search": "Of 139 random reactions that were searched again, with 2.5 times the effort and other random starts, 0 of 263 species and 2 of 32 saddles came out over 4 kJ/mol lower. The largest fall in a barrier was 41 kJ/mol (13%). The reaction enthalpies moved by a mean of 0.1 kJ/mol (0.04%). That leaves out 1 whose repeat hadn't ended.", "doubts": ["TaH has a degenerate ground state, whose spin–orbit lowering (about 31 kJ/mol to first order) is treated only roughly, and may be missed in part or wholly. Every method shares that error.", "Some of these results are doubtful; see the notes after them."], "products_less_reactants": {"enthalpy_at_298_K_kJ_per_mol": {"ωB97M-V": 294.0, "PBE0-D3(BJ)": 308.9, "r²SCAN-D4": 309.8, "ωB97M(2)": 302.3, "CCSD(T)": 288.6}, "agreement": "The 5 values agree on its sign. They span 21 kJ/mol, or 7% of ωB97M-V's.", "its_parts_kJ_per_mol": {"ωB97M-V electronic energy": 305.9, "spin–orbit shift": -2.3, "PBE0-D3(BJ) zero-point energy": -14.2, "heating to 298 K": 4.6}, "PBE0-D3(BJ)_entropy_at_298_K_J_per_mol_K": 87, "ωB97M-V_Gibbs_energy_at_1_bar_kJ_per_mol": {"298 K": 268, "500 K": 250, "700 K": 231}, "D3(BJ)_dispersion's_part_of_PBE0's_value_kJ_per_mol": 1.0}, "the_broken_bond_in_PBE0-D3(BJ)": {"ligand": "H", "distances_Å": {"Ta–H": 1.781}, "bond_order": 0.9, "relaxed_force_constant_N_per_m": 188, "ligand's_intrinsic_charge_e": -0.3, "ligand's_Bader_charge_e": -0.51, "electronic_energy_to_part_the_unrelaxed_fragments_kJ_per_mol": 320, "their_relaxation_afterwards_kJ_per_mol": {"the rest": -1, "the ligand": 0}}, "ceilings_on_the_rate": {"method": "A rough ceiling, as no path was searched: the equilibrium constant, times the rate at which the two products would rejoin if every collision of hard spheres 5 Å across did so, and at most kT/h. A barrier to rejoining, a change of spin or the need to line up makes the real rate lower, perhaps by powers of ten. It's the forward rate alone, in the high-pressure limit, so a small molecule at a reactor's pressure can be far slower, and a surface far faster. The rates aren't checked against measurements, and an error of 10 kJ/mol changes one 8-fold at 300 °C. The methods share their entropies, whose error can be tenfold too, and isn't in the spread.", "200 °C": {"log10_of_the_rate_per_s": {"ωB97M-V": -17.3, "PBE0-D3(BJ)": -18.9, "r²SCAN-D4": -19.0, "ωB97M(2)": -18.2, "CCSD(T)": -16.7}, "spread_across_methods_in_powers_of_ten": 2.3, "in_ωB97M-V": {"set_by": "the products' parting", "ΔH_kJ_per_mol": 296, "log10_of_the_prefactor_of_exp(−ΔH/RT)_per_s": 15.4}}, "300 °C": {"log10_of_the_rate_per_s": {"ωB97M-V": -11.6, "PBE0-D3(BJ)": -13.0, "r²SCAN-D4": -13.1, "ωB97M(2)": -12.4, "CCSD(T)": -11.1}, "spread_across_methods_in_powers_of_ten": 1.9, "in_ωB97M-V": {"set_by": "the products' parting", "ΔH_kJ_per_mol": 297, "log10_of_the_prefactor_of_exp(−ΔH/RT)_per_s": 15.4}}, "400 °C": {"log10_of_the_rate_per_s": {"ωB97M-V": -7.6, "PBE0-D3(BJ)": -8.8, "r²SCAN-D4": -8.9, "ωB97M(2)": -8.3, "CCSD(T)": -7.2}, "spread_across_methods_in_powers_of_ten": 1.6, "in_ωB97M-V": {"set_by": "the products' parting", "ΔH_kJ_per_mol": 298, "log10_of_the_prefactor_of_exp(−ΔH/RT)_per_s": 15.5}}}, "species": [{"species": "TaH2", "name": "tantalum dihydride", "formula": "H2Ta", "spin": "quartet", "⟨S²⟩_in_ωB97M-V": 3.758, "spins_tried": ["doublet", "quartet"], "electronic_energies_of_other_low_spins_over_this_one_kJ_per_mol": {"broken-symmetry doublet (a mixture of spins, with ⟨S²⟩ = 1.22 in ωB97M-V)": {"ωB97M-V": 15.0, "PBE0-D3(BJ)": 28.7, "r²SCAN-D4": 18.1, "ωB97M(2)": 24.2}}, "starts_relaxed": {"by the learned potential": 18, "by DFT, until clearly higher": 6}, "in_PBE0-D3(BJ)": {"bonds_to_the_centre": [{"ligand": "H", "count": 1, "distances_Å": {"Ta–H": 1.781}, "bond_order": 0.9, "relaxed_force_constant_N_per_m": 188, "ligand's_intrinsic_charge_e": -0.3}, {"ligand": "H", "count": 1, "distances_Å": {"Ta–H": 1.771}, "bond_order": 0.9, "relaxed_force_constant_N_per_m": 185, "ligand's_intrinsic_charge_e": -0.3}], "angles_degrees": {"H–Ta–H": [121]}, "centre's_charge_e": {"intrinsic": 0.6, "Bader": 1.01}, "centre's_intrinsic_spin_population": 3.11, "dipole_moment_D": 1.83, "highest_filled_level_eV": -5.29, "orbital_gap_eV": 2.8, "zero_point_energy_kJ_per_mol": 25.4, "entropy_at_298_K_J_per_mol_K": 246, "strongest_harmonic_infrared_bands_[cm⁻¹,km/mol]": [[638, 37], [1794, 364], [1807, 70]], "atoms_Å": "Ta 0.000 0.000 0.000; H 1.637 0.702 -0.001; H -1.313 0.747 -0.925"}}, {"species": "TaH", "name": "tantalum monohydride", "formula": "HTa", "spin": "triplet", "⟨S²⟩_in_ωB97M-V": 2.018, "spins_tried": ["singlet", "triplet", "quintet"], "electronic_energies_of_other_low_spins_over_this_one_kJ_per_mol": {"quintet": {"ωB97M-V": 14.5, "PBE0-D3(BJ)": -16.6, "r²SCAN-D4": -12.3, "ωB97M(2)": 3.1}, "broken-symmetry singlet (a mixture of spins, with ⟨S²⟩ = 1.17 in ωB97M-V)": {"ωB97M-V": 32.5, "PBE0-D3(BJ)": 24.6, "r²SCAN-D4": 16.1, "ωB97M(2)": 33.4}}, "starts_relaxed": {"by the learned potential": 30, "by DFT, until clearly higher": 3}, "in_PBE0-D3(BJ)": {"bonds_to_the_centre": [{"ligand": "H", "count": 1, "distances_Å": {"Ta–H": 1.738}, "bond_order": 0.95, "relaxed_force_constant_N_per_m": 204, "ligand's_intrinsic_charge_e": -0.23}], "centre's_charge_e": {"intrinsic": 0.23, "Bader": 0.45}, "centre's_intrinsic_spin_population": 2.04, "dipole_moment_D": 1.57, "highest_filled_level_eV": -5.21, "orbital_gap_eV": 2.89, "zero_point_energy_kJ_per_mol": 11.1, "entropy_at_298_K_J_per_mol_K": 218, "strongest_harmonic_infrared_bands_[cm⁻¹,km/mol]": [[1857, 127]], "atoms_Å": "Ta 0.000 0.000 0.000; H -0.971 -1.420 -0.245"}}, {"species": "H", "name": "hydrogen atom", "formula": "H", "smiles": "[H]", "spin": "doublet", "⟨S²⟩_in_ωB97M-V": 0.75}], "notes_on_the_results": {"doubts": ["The methods disagree on the spin of TaH: the quintet is lower in PBE0-D3(BJ) and r²SCAN-D4. Every value is for the triplet.", "The DFT code warned of TaH2 in CCSD(T) (reference not lowest), so that method's value is less sure."]}, "run_times": ["search over shapes, conformers and spins, with the learned potential OrbMol-v2, 2 runs (2 to 3 atoms): 7 to 14 s each on 4 vCPUs (AMD EPYC, Intel Xeon).", "PBE0-D3(BJ) relaxations and vibrations, in the DFT code, 3 runs (1 to 3 atoms): 4 to 796 s each on 4 vCPUs (AMD EPYC, Intel Xeon).", "single points in four functionals, with PBE0's charges and bond orders, in the DFT code, 6 runs (1 to 3 atoms): 7 to 167 s each on 4 vCPUs (AMD EPYC, Intel Xeon).", "PBE0 single points without and with spin–orbit coupling, in the DFT code, 3 runs (1 to 3 atoms): 3 to 41 s each on 4 vCPUs (AMD EPYC).", "CCSD(T) in a triple-zeta basis, and MP2 in a quadruple-zeta one, in the DFT code, 4 runs (1 to 3 atoms): 2 to 99 s each on 4 vCPUs (AMD EPYC, Intel Xeon).", "PBE0-D3(BJ) single points of the two unrelaxed fragments, in the DFT code (2 atoms): 19 s on 4 vCPUs (AMD EPYC)."]}